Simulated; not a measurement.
{"formula": "BaAgScTe2Se", "space_group": "Cmcm", "property": "large polarons", "method": {"name": "r²SCAN+rVV10, by Fröhlich's model and Feynman's solution of it, from the band masses, the Born charges and the vibrations at Γ, with the response to a field in r²SCAN", "program": "dft", "known_error": "In our tests on six simple semiconductors and halides, the electrons' coupling lay within 20% of the value that follows from measurements in five (listed by Devreese, arXiv:cond-mat/0004497) and was half of it in CuCl (whose measured phonon we took from memory), and holes, edges of d or f bands and compounds of Pb, Bi or Po weren't tested."}, "notes": ["The values leave out spin–orbit coupling.", "The remaining notes are on the crystal's structure and ground state.", "r²SCAN+rVV10 puts Cu's and Ag's filled d levels too high, so such a compound's gap is typically 0.6 to 1.1 eV too narrow, and can close.", "With spin–orbit coupling a gap in r²SCAN+rVV10 is usually too narrow, so it needn't be nearer the real one than the gap without."], "caution": "Some of these results are doubtful; see the notes after them.", "structure": {"cell": {"a": 4.347, "b": 14.564, "c": 10.768}, "sites": [["Ag", "4c", 0, 0.472, 0.25], ["Ba", "4c", 0, 0.7425, 0.25], ["Sc", "4a", 0, 0, 0], ["Te", "8f", 0, 0.3635, 0.0432], ["Se", "4c", 0, 0.0722, 0.25]], "relaxed_in": "r²SCAN+rVV10", "starting_structure": "a calculated one from the Open Quantum Materials Database"}, "values": {"electron_frohlich_coupling": null, "electron_polaron_binding_meV": null, "electron_polaron_mass_m_e": null, "hole_frohlich_coupling": null, "hole_polaron_binding_meV": null, "hole_polaron_mass_m_e": null, "mean_longitudinal_polar_phonon_meV": null}, "ground_state": {"method": "r²SCAN+rVV10", "program": "dft", "energy_above_hull_meV_per_atom": 46, "magnetic_order": "none"}, "notes_on_the_results": {"notes": ["A vibration at Γ is too near zero to tell whether the crystal would distort. It lies at 14i cm⁻¹, and its kinetic energy is 69% Sc and 20% Te. The model can't be solved with that vibration. ε∞, which doesn't depend on the vibrations, is 8.82."]}, "run_times": {"this_property": ["r²SCAN+rVV10 finite-difference Γ-point phonons with their ground state, 2 runs (12 atoms): 1.7 min (80 k-points) and 5.2 min (288 k-points) on 16 vCPUs (AMD EPYC).", "r²SCAN DFPT permittivity and Born charges with their ground state (12 atoms, 80 k-points, 675-point k-mesh for the density and further k-points of its own for the field's response): 3.0 min on 16 vCPUs (AMD EPYC).", "r²SCAN+rVV10 single point with band energies, 2 runs (12 atoms, 80 k-points, bands at 56 k-points): 7 to 11 s each on 16 vCPUs.", "r²SCAN+rVV10 single point with band energies (12 atoms, 80 k-points, bands at 1 k-point): 22 s on 4 vCPUs (Intel Xeon).", "Together these used 2.7 vCPU-hours."]}}